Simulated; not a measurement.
{"formula": "LiZrSe2", "space_group": "P-3m1", "property": "relaxed structure and formation energy", "method": {"name": "r²SCAN", "program": "dft", "known_error": "On compounds other than oxides and halides in our tests, it missed measured formation enthalpies by 0.06 eV per atom and volumes by 1.6% on average. Its competing phases and elements may have used any of our builds. Put on one zero, their energies agreed within 0.13 meV per atom in nine of ten, but about one magnetic run in fifty ended in another state."}, "notes": ["A learned potential took the relaxation's first steps, and DFT finished it. No distortion of lower symmetry was looked for, except any that an order of spins or orbitals brings, so the crystal may be unstable against one.", "The hull is built from a list of measured and predicted phases of these elements, in the same method. Most of those were relaxed by a learned potential and then loosely by DFT, which in a few left the potential's cell as it was.", "In our tests the cohesive energies of 22 transition metals missed by 0.4 eV per atom on average, and a compound carries its elements' errors in proportion.", "The states at the Fermi level are averaged over about 0.1 eV.", "The formation energy is relative to bcc Li, ω-Zr (lower in r²SCAN than its usual form) and trigonal Se.", "A real form can lie above another if it is made at high pressure or temperature. DFT can also misrank two forms, as r²SCAN puts rutile above anatase, and hcp Co above bcc."], "structure": {"cell": {"a": 3.744, "c": 6.665}, "sites": [["Li", "1a", 0, 0, 0], ["Zr", "1b", 0, 0, 0.5], ["Se", "2d", "1/3", "2/3", 0.2495]], "relaxed_in": "r²SCAN", "before_relaxation": {"source": "a calculated one from the Materials Project", "space_group": "P-3m1", "cell": {"a": 3.743, "c": 6.641}, "sites": [["Li", "1a", 0, 0, 0], ["Zr", "1b", 0, 0, 0.5], ["Se", "2d", "1/3", "2/3", 0.2483]]}}, "values": {"formation_energy_eV_per_atom": -1.553, "energy_above_hull_meV_per_atom": 15, "cohesive_energy_eV_per_atom": 4.63, "band_gap_eV": 0.0, "states_at_fermi_level_per_eV_per_atom": 0.4, "unenhanced_sommerfeld_coefficient_mJ_per_K2_per_mol_of_atoms": 0.94, "density_g_per_cm3": 5.26, "volume_Å3_per_atom": 20.23, "magnetic_order": "none", "dimensions_of_bonding": 3, "is_polar": false, "nearest_neighbours_Å": {"Li–Se": 2.73, "Zr–Se": 2.73}, "neighbours": {"Li": "6 Se at 2.73 Å [LiSe₆ octahedron, angles 87 to 93°]", "Zr": "6 Se at 2.73 Å [ZrSe₆ octahedron, angles 87 to 93°]", "Se": "3 Li at 2.73 Å and 3 Zr at 2.73 Å"}, "shortest_distances_of_other_pairs_Å": {"Li–Zr": 3.33, "Li–Li": 3.74, "Zr–Zr": 3.74}, "lowest_mixture_of_other_formulas": [{"formula": "Li2ZrSe3", "space_group": "C2/m", "share_of_atoms": 0.75, "formation_energy_eV_per_atom": -1.541, "structure_is_by_analogy": true}, {"formula": "ZrSe", "space_group": "P-6m2", "share_of_atoms": 0.25, "formation_energy_eV_per_atom": -1.554, "structure_is_from": "the Materials Project"}], "energy_above_that_mixture_meV_per_atom": -10}, "notes_on_the_results": {"notes": ["Through its 6 Se, Li shares faces with 2 Zr, edges with 6 Li, and corners with 12 Zr. Through its 6 Se, Zr shares faces with 2 Li, edges with 6 Zr, and corners with 12 Li.", "The crystal lies 15 meV per atom above another structure of this formula, one from Alexandria in space group P6_3/mmc. That structure has a formation energy of −1.569 eV per atom and 20.2 Å³ per atom, and is listed with 8 atoms in its primitive cell. On its own mesh of k-points, that structure's gap is zero in r²SCAN (a full calculation may find another magnetic order, and a gap that differs by about 1 eV).", "The relaxed crystal is itself among the listed phases, one from the Materials Project, and the Materials Project or the COD lists a sample in its space group.", "No lower state came from starting with parallel or opposed spins."]}, "run_times": {"relaxation_and_ground_state": ["r²SCAN single point, 7 runs: from 5 s (4 atoms, 576 k-points, light settings) to 8 s (8 atoms, 225 k-points, spin-polarised, light settings) on 4 vCPUs (AMD EPYC), summing to 49 s.", "r²SCAN single point, 2 runs (8 atoms, 288 k-points, spin-polarised, light settings): 7 s each on 16 vCPUs (AMD EPYC).", "r²SCAN relaxation (4 atoms, 576 k-points, 5 steps): 10 s on 4 vCPUs (AMD EPYC).", "r²SCAN relaxation (4 atoms, 3,000 k-points, 5 steps): 11 s on 16 vCPUs (AMD EPYC).", "r²SCAN single point with band energies (4 atoms, 648 k-points, bands at 296 k-points): 10 s on 4 vCPUs (AMD EPYC).", "Together these used 11 vCPU-minutes."]}}